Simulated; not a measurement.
{"formula": "RbKNpBr6", "space_group": "P-31c", "property": "electric field gradients and quadrupole couplings", "method": {"name": "r²SCAN+U (U = 1 eV on Np)", "program": "dft", "known_error": "In our tests on 74 crystals, none a known magnet or with a U, 83 quadrupole couplings lay typically 10% from the measured ones, but small ones can be far off, and in four salts with nearly degenerate d orbitals Fe's Mössbauer splittings were mostly 1.6 to 3 times too large."}, "notes": ["The gradients are for atoms at rest. Vzz is the tensor's principal value of largest size. A coupling is the size of eQVzz/h, for the isotope's tabulated quadrupole moment Q (Stone, IAEA, INDC(NDS)-0833, 2021).", "Spin–orbit coupling is left out, which can move the gradients at and beside Np. In our tests it moved some heavy elements' by next to nothing, and Bi's in Bi₂Se₃ by over half.", "The gradients are those of the magnetic state, whose order, uneven filling of the orbitals or slight distortion can give a site a gradient or an asymmetry that the structure's symmetry forbids. Where it makes a site's atoms differ, the largest is given. An NQR line leaves out the hyperfine field of that order, which would split it.", "The remaining notes are on the crystal's structure and ground state.", "The ground state's moments on neptunium are the spins alone, without the orbital moments that spin–orbit coupling brings. The real moments on neptunium, and their order, may be quite different, or they may vanish.", "With spin–orbit coupling a gap in r²SCAN+U is usually too narrow, so it needn't be nearer the real one than the gap without.", "r²SCAN+U can choose the wrong magnetic order, or give one to a crystal that really has none."], "caution": "The crystal's structure or ground state is in some doubt; see the notes after the results.", "values": {"sites": {"Rb": {"Vzz_1e21_V_per_m2": 0.91, "asymmetry": 0.0, "isotope": "87Rb", "quadrupole_coupling_size_MHz": 2.95, "highest_NQR_line_MHz": 1.47}, "K": {"Vzz_1e21_V_per_m2": 0.72, "asymmetry": 0.0, "isotope": "39K", "quadrupole_coupling_size_MHz": 1.04, "highest_NQR_line_MHz": 0.522}, "Np": {"Vzz_1e21_V_per_m2": null}, "Br": {"Vzz_1e21_V_per_m2": 12.1, "asymmetry": 0.3, "Vzz_axis": "towards a neighbouring Np", "isotope": "79Br", "quadrupole_coupling_size_MHz": 90.2, "highest_NQR_line_MHz": 45.8}}}, "structure": {"cell": {"a": 8.069, "c": 13.509}, "sites": [["Rb", "2b", 0, 0, 0], ["K", "2c", "1/3", "2/3", 0.25], ["Np", "2d", "2/3", "1/3", 0.25], ["Br", "12i", 0.048, 0.3895, 0.6315]], "relaxed_in": "r²SCAN+U (U = 1 eV on Np)", "starting_structure": "a calculated one from the Alexandria database"}, "ground_state": {"method": "r²SCAN+U", "program": "dft", "energy_above_hull_meV_per_atom": 29, "magnetic_order": "ferromagnetic", "kind_of_order_is_decided_in_this_method": false}, "notes_on_the_results": {"notes": ["In 10²¹ V/m², Vzz comes out as +0.84 (asymmetry 0.00) at Np. That isn't given as a value, since the f shell may be partly filled, and this calculation can't be relied on for which of its orbitals are filled.", "By Löwdin's projections, Br's p orbital along the axis of Vzz holds 1.72 electrons, and the two across it 1.87 each on average. These counts move charge from anions to cations, so they compare only between sites with like neighbours, and to about 0.03 electron. In our tests an imbalance of under 0.2 electron followed the gradient poorly.", "The remaining notes are on the crystal's structure and ground state.", "The magnetic order is undecided, since the lowest states are too close to rank with confidence. The spins lie 8.1 Å or more apart and hardly couple, so they would be paramagnetic at all but the lowest temperatures.", "The gap depends on the order: in r²SCAN+U and on the same k-points, another state, with opposed spins and no net moment, has a gap that is 0.12 eV wider.", "The electrons with a U may settle in several states, and this is the lowest that a search found in this cell."]}, "run_times": {"this_property": ["r²SCAN+U single point with electric field gradients (18 atoms, 75 k-points, spin-polarised): 55 s on 16 vCPUs (Intel Xeon).", "r²SCAN+U single point (18 atoms, 75 k-points, spin-polarised): 39 s on 16 vCPUs (Intel Xeon).", "Together these used 25 vCPU-minutes."]}}